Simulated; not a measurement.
{"subject": "wurtzite CdSe with In on 2.78% of the Cd sites (4.9×10²⁰ cm⁻³)", "series": ["Dopants on 2.78% of the Cd sites of wurtzite CdSe (4.9×10²⁰ cm⁻³)", "In on Cd in wurtzite CdSe"], "host": {"name": "wurtzite CdSe", "space_group": "P6_3mc", "conventional_vectors_ang": {"a": [2.158, 3.738, 0.0], "b": [2.158, -3.738, 0.0], "c": [0.0, 0.0, -7.043]}, "about": "Its lattice was relaxed beforehand in our DFT code, with r²SCAN+rVV10.", "conduction_edge_at": "Γ", "valence_edge_at": "Γ"}, "cell": {"about": "One neutral dopant in a periodic cell with the undoped lattice, so the dopants form an ordered array, all of them substitutional, with no pairs, clusters or compensating defects. It doesn't show whether so much can be dissolved, or how much of it would be active in a real sample. In particular, one neutral dopant can't form a negative DX centre by taking another's electron.", "formula": "Cd35Se36In", "nearest_dopants_apart_ang": 12.9, "vectors_ang": [[6.474, -11.214, 0.0], [-6.474, -11.214, 0.0], [0.0, 0.0, -14.086]]}, "structure": {"method": "r²SCAN in VASP 6.6.1 (our patched build), on a k-mesh of 3×3×3, through Γ, with our own optimiser. PBEsol first relaxed 6 starts with no symmetry in a cell of 72 atoms: the dopant on its site, with its neighbours moved out or in, with a bond broken in either of two ways, and shaken. r²SCAN then relaxed the lowest few there, each with the symmetry that it nearly had, and the best once more with no symmetry and a bond stretched. A form with less symmetry is taken only if it's lower by about 0.03 eV. In r²SCAN, a dopant whose valence differs from the replaced atom's began with a moment, and unless one is given lost it, or was lower without it. A hybrid's own relaxation, which wasn't run, might trap a carrier that this leaves free.", "site": "Cd site, beside 4 Se", "point_group": "3m", "keeps_the_site's_symmetry": true, "dopant's_move_ang": 0.0, "bonds_ang": ["Se 2.630", "Se 2.630", "Se 2.630", "Se 2.636"], "the_replaced_atom's_bonds_ang": ["Se 2.641", "Se 2.641", "Se 2.641", "Se 2.646"], "atoms_near_the_dopant_ang": ["In 0.000 0.000 0.000", "Se 0.000 2.482 -0.869", "Se -2.149 -1.241 -0.869", "Se 2.149 -1.241 -0.869", "Se 0.000 0.000 2.636"]}, "lattice_strain": {"method": "r²SCAN in VASP 6.6.1 (our patched build): the doped cell's stress, less the undoped cell's and corrected for the plane waves' cutoff and the forces left on its atoms, over the host's stiffness. This is the strain that would free the cell, to first order, averaged over the dopant's orientations. It includes the free carriers' own effect. The bands below are at the undoped lattice, and the gap's further change is the undoped host's under this strain, in r²SCAN.", "known_error": "Against measured lattices, for 17 dopants in Si, Ge, diamond, GaAs, GaSb and two oxides, the median error in the strain over the dopants' density was 0.25 Å³, or 9%, with every sign right, which passed our check. In those oxides, Nb's in SrTiO₃ was 1% too large, and Sn's in In₂O₃ 37% too small. It has no layered host.", "mean_linear_strain_percent": 0.175, "by_axis_percent": {"across c": 0.135, "along c": 0.254}, "linear_strain_over_the_dopants'_density_ang3": 3.57, "gap's_further_change_eV": -0.015}, "bands": {"method": "Each method is a self-consistent run in VASP 6.6.1 (our patched build) on the structure above, with a Gaussian smearing of 0.08 eV and no spin–orbit coupling. Our own script unfolds its orbitals by projecting them on the host's Bloch states. A doped cell's band edge is where most of the weight of the host's edge state has gone, so the dopant's own states may lie in the gap beyond it. Where the dopant splits degenerate states, an edge or valley is the mean of those that fold onto one k-point of the cell. Changes are from the same cell with no dopant, and an edge's own shift is against the mean potential at the cores of the host's atoms beyond the dopant's neighbours. A share on an atom is that of the weight within all the atoms' spheres. Carriers count as free where over half of their orbital (or 35%, if that gives a whole number of them) lies on the host's few states nearest the edge, or nearly all on its nearest dozen, and the edge itself holds some. Two filled orbitals that share one such state evenly count as one. The plane waves reach 330 eV, with the PAW files Cd_GW, In_d_GW and Se_GW. The undoped host's Fermi surface for that many carriers comes from fine k-meshes of its primitive cell, in the same method, at 0 K, and gives the rigid bands' values. The unfolded band's shift and slope at one pair of k-points then give the values with the dopant, and those with the same carriers in a uniform background in its place. Those points lie away from the array's Bragg planes, on HSE06's surface for the nearest of 0.5, 1, 2 or 3 carriers in the cell. An ordered array also slows an orbital just by mixing in the host's states that it folds nearby, as a random alloy wouldn't. So the slope is divided by that which the same mixture of up to 14 of the nearest would have in the rigid bands. The Fermi level and the edges keep the array's repulsion between those states, except among nearly level ones, whose mean is taken. The optical mass is ne²/ε₀ωp², with ωp unscreened, so a measured plasma edge lies lower by about √ε∞. It has no enhancement by phonons. None of these functionals has the carriers' dynamical screening, which narrows a real doped crystal's gap, and only the hybrid has part of their exchange. The absorption edge is the lowest vertical transition that the carriers don't block, whether or not it's allowed, with no excitons or band tails. The band that holds no carriers is taken to shift as its edge does. The array folds host states near the conduction edge onto each other, and the dopant's self-consistent potential mixes them. The scattering potential is the root-mean-square matrix element between those that first become nearly level, about 0.98 eV from the edge and 0.45 Å⁻¹ apart, times the cell's volume. Where a second band is nearly level at the same wavevector, the mean includes the element with it too, which may be zero by symmetry. In the Born approximation the rate of scattering between them goes as its square. It isn't a mobility, and says nothing of scattering between other states. It's left out where the dopant mixes them strongly with further levels.", "known_error": "The masses missed our check against measured plasma energies: for 10 pairs of host and dopant, HSE06's median error was 32%, and the meta-GGAs' 19 to 34%. In HSE06, Mo in In₂O₃ got no mass, and counts as a miss. P in Ge was within 1%, Sn in In₂O₃ about 10% too light, C in GaAs 45% too heavy, and Nb in SrTiO₃ 65% too light. Two labs' masses for Al in ZnO themselves differ by a factor of 1.8. The rise of the absorption edge, or of the Fermi level over the valence edge, missed our check: for 10 donors in oxides and GaN, HSE06's was always above the measured one, by a median of 0.24 eV, or 82%, and the meta-GGAs' by 0.23 to 0.29 eV. It had the right order in 39 of the 41 pairs of one lab's samples that differ by over 0.05 eV. The gap's narrowing by carriers missed our check: for Si in β-Ga₂O₃ and Zn in GaAs, HSE06 gave only about 12% of that inferred from measurements, and the meta-GGAs about 5%. In our tests on F in ZnO and Al in Si, a cutoff of 620 eV with finer grids moved the meta-GGAs' change of gap, Fermi level and mass by at most 1%. For Al in 54 atoms of Si, a finer k-mesh moved HSE06's by 3%, 1% and under 1%. The array's shape matters. For 147 dopants in two shapes of cell, scaled to one concentration, r²SCAN's change of gap differed by a median of 0.012 eV (28% of it), and for one in ten by over 0.04 eV, or more than its own size. Between two shapes of cell, for 120 donors and acceptors in r²SCAN, the dopant's effect on the Fermi level differed by a median of 0.006 eV (2% of its depth), and for one in ten by over 0.04 eV (9%). Its effect on the mass differed by under 4% of the mass for nine in ten.", "HSE06, a screened hybrid": {"k_mesh": "2×2×2, shifted off Γ", "spin": "It was run without spin.", "outcome": "Each dopant gives 1 free electron to the host's conduction band, or 4.9×10²⁰ cm⁻³.", "undoped_gap_eV": 1.556, "gap_change_eV": -0.107, "conduction_edge": {"shift_eV": -0.138, "weight_kept_percent": 97, "on_the_dopant_percent": 5.0}, "valence_edge": {"shift_eV": -0.031, "weight_kept_percent": 97, "on_the_dopant_percent": 0.2}, "free_electrons": {"with_the_dopant": {"fermi_level_above_the_conduction_edge_eV": 1.076, "fermi_level_above_the_valence_edge_eV": 2.524, "absorption_edge's_rise_eV": 1.121, "optical_mass_in_electron_masses": 0.326, "unscreened_plasma_energy_eV": 1.44}, "undoped_in_a_uniform_background": {"gap_change_eV": -0.058, "fermi_level_above_the_conduction_edge_eV": 1.124, "absorption_edge's_rise_eV": 1.219, "optical_mass_in_electron_masses": 0.311, "unscreened_plasma_energy_eV": 1.47}, "undoped_with_rigid_bands": {"fermi_level_above_the_conduction_edge_eV": 1.107, "absorption_edge's_rise_eV": 1.259, "optical_mass_in_electron_masses": 0.314, "optical_mass_by_axis": {"across c": 0.326, "along c": 0.293}, "unscreened_plasma_energy_eV": 1.46, "states_at_the_fermi_level_per_eV_cm3": 1e+21}}, "band_at_the_fermi_surface": {"slope_over_the_undoped_band's": 0.96, "with_only_the_seven_nearest_put_down_to_the_array": 0.93, "with_the_array's_own_slowing": 0.88, "weight_kept_percent": 83, "on_the_dopant_percent": 12.0, "mostly_in_its_shell": "s", "on_the_replaced_atom_when_undoped_percent": 1.3}, "scattering_potential_for_electrons_eV_ang3": 230.0}, "r²SCAN, a meta-GGA": {"k_mesh": "4×4×4, shifted off Γ", "spin": "It was run without spin.", "outcome": "Each dopant gives 1 free electron to the host's conduction band, or 4.9×10²⁰ cm⁻³.", "undoped_gap_eV": 1.12, "gap_change_eV": -0.069, "conduction_edge": {"shift_eV": -0.099, "weight_kept_percent": 97, "on_the_dopant_percent": 5.5}, "valence_edge": {"shift_eV": -0.03, "weight_kept_percent": 97, "on_the_dopant_percent": 0.1}, "free_electrons": {"with_the_dopant": {"fermi_level_above_the_conduction_edge_eV": 1.046, "fermi_level_above_the_valence_edge_eV": 2.098, "absorption_edge's_rise_eV": 1.12, "optical_mass_in_electron_masses": 0.355, "unscreened_plasma_energy_eV": 1.38}, "undoped_in_a_uniform_background": {"gap_change_eV": -0.014, "fermi_level_above_the_conduction_edge_eV": 1.1, "absorption_edge's_rise_eV": 1.229, "optical_mass_in_electron_masses": 0.332, "unscreened_plasma_energy_eV": 1.43}, "undoped_with_rigid_bands": {"fermi_level_above_the_conduction_edge_eV": 1.096, "absorption_edge's_rise_eV": 1.239, "optical_mass_in_electron_masses": 0.332, "optical_mass_by_axis": {"across c": 0.344, "along c": 0.31}, "unscreened_plasma_energy_eV": 1.42, "states_at_the_fermi_level_per_eV_cm3": 1.1e+21}, "rigid_bands'_change_with_spin_orbit_coupling": {"fermi_level's_depth_eV": 0.002, "optical_mass_percent": 0}}, "band_at_the_fermi_surface": {"slope_over_the_undoped_band's": 0.94, "with_only_the_seven_nearest_put_down_to_the_array": 0.9, "with_the_array's_own_slowing": 0.84, "weight_kept_percent": 79, "on_the_dopant_percent": 14.0, "mostly_in_its_shell": "s", "on_the_replaced_atom_when_undoped_percent": 1.3}, "scattering_potential_for_electrons_eV_ang3": 220.0}, "TASK, a meta-GGA made for band gaps": {"k_mesh": "4×4×4, shifted off Γ", "spin": "It was run without spin.", "outcome": "Each dopant gives 1 free electron to the host's conduction band, or 4.9×10²⁰ cm⁻³.", "undoped_gap_eV": 2.083, "gap_change_eV": -0.114, "conduction_edge": {"shift_eV": -0.142, "weight_kept_percent": 94, "on_the_dopant_percent": 6.5}, "valence_edge": {"shift_eV": -0.028, "weight_kept_percent": 98, "on_the_dopant_percent": 0.1}, "free_electrons": {"with_the_dopant": {"fermi_level_above_the_conduction_edge_eV": 0.838, "fermi_level_above_the_valence_edge_eV": 2.806, "absorption_edge's_rise_eV": 0.866, "optical_mass_in_electron_masses": 0.401, "unscreened_plasma_energy_eV": 1.3}, "undoped_in_a_uniform_background": {"gap_change_eV": -0.04, "fermi_level_above_the_conduction_edge_eV": 0.964, "absorption_edge's_rise_eV": 1.067, "optical_mass_in_electron_masses": 0.338, "unscreened_plasma_energy_eV": 1.41}, "undoped_with_rigid_bands": {"fermi_level_above_the_conduction_edge_eV": 0.955, "absorption_edge's_rise_eV": 1.098, "optical_mass_in_electron_masses": 0.34, "optical_mass_by_axis": {"across c": 0.357, "along c": 0.31}, "unscreened_plasma_energy_eV": 1.41, "states_at_the_fermi_level_per_eV_cm3": 1.1e+21}}, "band_at_the_fermi_surface": {"slope_over_the_undoped_band's": 0.85, "with_only_the_seven_nearest_put_down_to_the_array": 0.77, "with_the_array's_own_slowing": 0.65, "weight_kept_percent": 56, "on_the_dopant_percent": 21.0, "mostly_in_its_shell": "s", "on_the_replaced_atom_when_undoped_percent": 1.5}, "notes": ["The mass with the dopant is rough, and may change much with the cell, since the band keeps only 56% of its weight at the sampled k-points."]}, "LAK, a meta-GGA made for gaps and bonding": {"k_mesh": "4×4×4, shifted off Γ", "spin": "It was run without spin.", "outcome": "Each dopant gives 1 free electron to the host's conduction band, or 4.9×10²⁰ cm⁻³.", "undoped_gap_eV": 1.469, "gap_change_eV": -0.065, "conduction_edge": {"shift_eV": -0.095, "weight_kept_percent": 97, "on_the_dopant_percent": 5.3}, "valence_edge": {"shift_eV": -0.03, "weight_kept_percent": 97, "on_the_dopant_percent": 0.1}, "free_electrons": {"with_the_dopant": {"fermi_level_above_the_conduction_edge_eV": 0.965, "fermi_level_above_the_valence_edge_eV": 2.368, "absorption_edge's_rise_eV": 1.041, "optical_mass_in_electron_masses": 0.358, "unscreened_plasma_energy_eV": 1.37}, "undoped_in_a_uniform_background": {"gap_change_eV": -0.003, "fermi_level_above_the_conduction_edge_eV": 1.017, "absorption_edge's_rise_eV": 1.155, "optical_mass_in_electron_masses": 0.337, "unscreened_plasma_energy_eV": 1.41}, "undoped_with_rigid_bands": {"fermi_level_above_the_conduction_edge_eV": 1.016, "absorption_edge's_rise_eV": 1.157, "optical_mass_in_electron_masses": 0.337, "optical_mass_by_axis": {"across c": 0.348, "along c": 0.316}, "unscreened_plasma_energy_eV": 1.41, "states_at_the_fermi_level_per_eV_cm3": 1.1e+21}}, "band_at_the_fermi_surface": {"slope_over_the_undoped_band's": 0.94, "with_only_the_seven_nearest_put_down_to_the_array": 0.9, "with_the_array's_own_slowing": 0.84, "weight_kept_percent": 79, "on_the_dopant_percent": 14.0, "mostly_in_its_shell": "s", "on_the_replaced_atom_when_undoped_percent": 1.3}, "scattering_potential_for_electrons_eV_ang3": 220.0}, "agreement": "The methods agree on the number of free carriers. At the undoped lattice the gap narrows in HSE06, r²SCAN, TASK and LAK. Against the rigid bands', the optical mass changes by no more than 8% in HSE06, r²SCAN and LAK, and rises in TASK. That difference may be due to the correction for the array, rather than to the functionals."}, "run_times": ["PBEsol relaxation of a doped cell in VASP, 6 runs (72 atoms): 230 to 1,304 s each on 16 vCPUs (AMD EPYC, Intel Xeon).", "r²SCAN relaxation of a doped cell in VASP, 2 runs (72 atoms): 1,655 to 6,815 s each on 32 vCPUs (AMD EPYC, Intel Xeon).", "r²SCAN bands of the doped cell in VASP (72 atoms): 1,488 s on 32 vCPUs (Intel Xeon).", "r²SCAN stress of the doped cell in VASP (72 atoms): 986 s on 32 vCPUs (AMD EPYC).", "r²SCAN stress of the undoped cell in VASP (72 atoms): 934 s on 32 vCPUs (AMD EPYC).", "r²SCAN bands of the undoped cell in VASP (72 atoms): 1,562 s on 32 vCPUs (AMD EPYC).", "r²SCAN bands of the undoped cell with carriers in a uniform background in VASP (72 atoms): 929 s on 32 vCPUs (AMD EPYC).", "TASK bands of the doped cell in VASP (72 atoms): 1,325 s on 32 vCPUs (Intel Xeon).", "TASK bands of the undoped cell in VASP (72 atoms): 1,154 s on 32 vCPUs (Intel Xeon).", "TASK bands of the undoped cell with carriers in a uniform background in VASP (72 atoms): 1,130 s on 32 vCPUs (Intel Xeon).", "LAK bands of the doped cell in VASP (72 atoms): 933 s on 32 vCPUs (AMD EPYC).", "LAK bands of the undoped cell in VASP (72 atoms): 856 s on 32 vCPUs (AMD EPYC).", "LAK bands of the undoped cell with carriers in a uniform background in VASP (72 atoms): 986 s on 32 vCPUs (AMD EPYC).", "HSE06 bands of the doped cell in VASP (72 atoms): 10,382 s on 32 vCPUs (AMD EPYC).", "HSE06 bands of the undoped cell in VASP (72 atoms): 9,563 s on 32 vCPUs (AMD EPYC).", "HSE06 bands of the undoped cell with carriers in a uniform background in VASP (72 atoms): 7,995 s on 32 vCPUs (AMD EPYC)."]}